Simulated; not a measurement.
{"material": "amorphous Ga₂₇Ge₅Se₆₈", "nominal_atomic_percent": {"Ga": 27.0, "Ge": 5.0, "Se": 68.0}, "how_its_cells_were_made": "A learned potential (a NEP) cooled 6 melts of about 100 atoms (starting temperature 1200 K) at 0.7 K/ps, under 0.3 GPa, and another, PET-MAD, annealed them. VASP, in r²SCAN+rVV10 without spin, then relaxed each glass's atoms and volume at 0 K. The melts were cooled under a load, which was chosen to bring six trial glasses near their measured densities. So fast a quench leaves more disorder than a real glass has, and the composition may really crystallise or unmix.", "cell": "Number 1 of 6. One cell's values scatter about the glass's.", "atoms_in_the_cell": {"Ga": 26, "Ge": 5, "Se": 66}, "structure": {"method": "A learned potential's quench, last relaxed in r²SCAN+rVV10 by our DFT code.", "cubic_cell_side_angstrom": 13.901, "positions_angstrom": {"Ga": [[1.12, 1.22, 7.82], [11.86, 12.61, 8.09], [11.49, 7.61, 5.08], [10.45, 11.65, 1.5], [1.49, 4.97, 10.9], [1.05, 8.94, 11.63], [10.33, 3.83, 5.58], [2.31, 6.26, 7.41], [3.64, 12.29, 3.05], [11.87, 10.14, 10.18], [7.66, 8.27, 6.94], [6.39, 10.76, 5.15], [4.45, 7.49, 5.05], [12.21, 1.47, 5.77], [8.52, 11.75, 8.66], [3.6, 7.53, 13.16], [0.15, 12.58, 1.29], [3.07, 11.03, 13.61], [8.47, 4.74, 2.84], [6.97, 11.76, 1.5], [8.98, 7.73, 10.08], [12.25, 9.79, 3.06], [1.63, 1.03, 3.81], [11.76, 2.2, 2.62], [12.07, 5.88, 2.66], [1.26, 7.17, 3.66]], "Ge": [[4.43, 13.49, 6.39], [8.25, 4.88, 11.62], [5.95, 5.15, 0.36], [5.97, 0.33, 9.58], [12.81, 6.75, 9.57]], "Se": [[1.98, 0.62, 9.97], [13.53, 13.58, 6.59], [9.49, 6.78, 12.19], [8.64, 4.21, 9.37], [4.73, 0.5, 2.97], [5.55, 8.8, 12.5], [4.73, 10.73, 1.54], [8.66, 10.32, 0.67], [7.66, 12.95, 10.52], [1.3, 11.12, 10.64], [12.28, 5.35, 5.1], [4.39, 10.64, 11.64], [7.54, 6.47, 1.47], [11.33, 2.84, 7.53], [13.01, 11.93, 11.5], [10.47, 13.67, 0.16], [6.78, 8.37, 4.66], [9.47, 10.12, 10.37], [2.48, 4.2, 8.72], [1.79, 8.99, 0.07], [3.01, 1.87, 2.11], [8.45, 5.15, 5.22], [3.12, 8.56, 3.37], [4.31, 5.11, 4.7], [13.62, 8.83, 4.81], [7.2, 13.75, 0.11], [7.11, 2.8, 2.89], [2.58, 7.18, 10.91], [10.23, 1.54, 4.35], [7.33, 12.46, 3.81], [0.58, 1.83, 11.47], [6.41, 2.83, 0.67], [0.37, 7.59, 8.0], [1.98, 5.25, 5.16], [12.98, 4.79, 10.76], [4.24, 12.81, 8.65], [12.6, 8.26, 11.5], [2.84, 1.38, 5.98], [12.71, 10.6, 0.8], [1.2, 12.52, 3.5], [1.86, 13.05, 13.65], [9.78, 12.84, 7.03], [0.29, 6.13, 1.75], [12.54, 0.73, 0.83], [10.59, 6.67, 8.41], [6.77, 10.46, 7.57], [9.96, 2.48, 10.4], [5.05, 13.86, 13.07], [10.61, 7.9, 2.84], [3.95, 11.35, 5.34], [5.94, 5.23, 11.87], [3.69, 5.67, 0.73], [11.01, 11.65, 3.82], [5.17, 1.6, 11.44], [10.22, 8.58, 6.93], [8.93, 2.79, 12.56], [2.01, 3.38, 12.58], [13.69, 2.58, 4.09], [7.08, 6.99, 8.88], [12.81, 10.46, 8.08], [0.31, 3.47, 7.84], [3.9, 7.98, 7.31], [6.42, 1.98, 7.93], [10.69, 4.19, 1.63], [12.03, 13.67, 10.27], [6.62, 0.48, 6.12]]}}, "density": {"method": "The volume that VASP's r²SCAN+rVV10 gave after the learned potential's quench.", "known_error": "It was about 4% under the measured density in 32 chalcogenide glasses and films.", "g_per_cm3": 4.57}, "thermal_conductivity": {"method": "Calculated by the harmonic theory of Allen and Feldman, in r²SCAN+rVV10 without spin, by our plane-wave PAW DFT code. That relaxed the cell's atoms again at its volume, to 0.003 eV/Å, and found its force constants by perturbation theory, at 420 eV and Γ. They were interpolated to 4×4×4 wavevectors. The long-ranged forces of the Born charges are left out in this cell, where the filled and empty levels at that k-point, which may be a defect's, lie within 0.5 eV, and the levels there are smeared by 0.05 eV. A mode's diffusivity sums its couplings to the others by the heat flux, and we gave that sum's delta function a Gaussian's standard deviation of 0.44 meV, which is four spacings of the lower half of the modes. The modes have Bose–Einstein statistics, and the structure is frozen at every temperature. Anharmonicity, the long free paths of sound waves, any electrons' heat and a film's interfaces are left out.", "known_error": "It usually reads low, and it failed its check on changes. For about 35 chalcogenide glasses and films at room temperature, it gave a median of about 0.75 of the measured value, and 0.6 to 1.15 for eight in ten. Most bulk selenides read about 0.7, as did Ge₂Sb₂Te₅, the best-measured film, while one laboratory's films and two Te-rich glasses mostly read high. It followed the changes among bulk Ge–Ga–Se glasses, but among like tellurides it did worse than assuming none. Other temperatures are unchecked, and many such glasses soften or crystallise below 600 K.", "at_300_k_w_per_m_k": 0.17, "along_x_y_and_z_at_300_k_w_per_m_k": [0.184, 0.172, 0.153], "by_temperature_w_per_m_k": {"100 K": 0.148, "150 K": 0.16, "200 K": 0.165, "250 K": 0.168, "300 K": 0.17, "400 K": 0.171, "500 K": 0.172, "600 K": 0.172}}, "run_times": ["r²SCAN+rVV10 relaxation, perturbation theory and Allen–Feldman sums in our DFT code (97 atoms): 3,160 s on 16 vCPUs (AMD EPYC)."]}